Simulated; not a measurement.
{"material": "amorphous Si₂₀S₈₀", "family": "infrared chalcogenide glasses", "design": {"base": "S", "second": "Si", "second_percent": 20, "third": null, "third_percent": 0, "fourth": null, "fourth_percent": 0}, "nominal_atomic_percent": {"S": 80.0, "Si": 20.0}, "method": "One cell of this glass, which learned potentials quenched from the melt and DFT then relaxed. One cell's values scatter about the glass's. The melts were cooled under a load, which was chosen to bring six trial glasses near their measured densities. So fast a quench leaves more disorder than a real glass has, and the composition may really crystallise or unmix. VASP then calculated the cells in r²SCAN+rVV10 at one k-point, without spin. A cell counts as relaxed if no force is over 0.15 eV/Å. A learned potential proposes how the ions follow a strain or a field, and directions in which it slides are pinned. That can leave one cell's modulus a fifth too high. The moduli are Voigt's averages, an upper bound. Neighbours are counted within 0.4 Å of the sum of their covalent radii but not across four-membered rings, and their means are over the atoms. The mean bond length averages each kind of bond's median. The formation energy is from the elements' crystals and molecules, whose runs had their own cutoff and k-meshes, with no correction. The electrons' responses are plain r²SCAN's. The spectrum is of independent electrons on a finer mesh, with the empty bands raised by HSE06's shift. Tauc's line is fitted where α is 100,000 to 400,000 per cm. The index is at 1550 nm, from that spectrum alone. The index leaves out the defects' absorption, below the Tauc gap or under 0.25 eV in r²SCAN. A nearly gapless cell's index can be a fifth from the others'.", "check_against_measurements": {"summary": "Against measurements on chalcogenide films and glasses, this method's mean error, and its root-mean-square error in a change, were: density 3% low and 4% (32 cases, and 1 with no value); Young's modulus 14% low and 20% (32 cases); index 7% high and 11% (18 cases); dielectric constant κ 4% high and 24% (8 cases, and 2 with no value); Tauc gap 22% low and 29% (27 cases). Over amorphous materials of all sorts, they were 1% high and 2% for 50 bond lengths, and 1% high and 13% for 53 coordination numbers. Between like materials the Tauc gap did no better than predicting no change. There were too few cases to judge dielectric constant κ. No formation energy or thermal conductivity was compared.", "properties": {"density": {"bar": "met", "least_change_taken_as_resolved": "10%"}, "Young's modulus": {"bar": "missed, with an error in a change of 20%, against a bar of 13% and 44% for predicting no change", "least_change_taken_as_resolved": "22%"}, "refractive index": {"bar": "missed, with an error in a change of 11%, against a bar of 3.5% and 22% for predicting no change", "least_change_taken_as_resolved": "13%"}, "mean bond length": {"bar": "missed, with an error in a change of 2.7% among films, against a bar of 2% and 22% for predicting no change", "least_change_taken_as_resolved": "4%"}, "mean coordination number": {"bar": "missed, with an error in a change of 13% (15% among films), against a bar of 10% and 69% for predicting no change", "least_change_taken_as_resolved": "17%"}}, "failed": {"Tauc gap, between like materials": "an error in a change of 29%, against a bar of 9% and 24% for predicting no change"}}, "atoms_in_the_cell": {"S": 80, "Si": 20}, "density_g_per_cm3": 1.832, "youngs_modulus_gpa": 7.674, "mean_coordination": 2.4, "mean_bond_length_angstrom": 2.114, "formation_energy_ev_per_atom": -0.347, "static_dielectric_constant": 4.606, "refractive_index": 1.886, "tauc_gap_ev": 2.477, "bulk_modulus_gpa": 5.994, "shear_modulus_gpa": 2.982, "electronic_dielectric_constant": 3.628, "hse06_gap_between_levels_at_gamma_ev": 3.154, "failures": [], "structure_from_the_learned_potential": {"cubic_cell_side_angstrom": 13.944, "positions_angstrom": {"S": [[11.966, 2.072, 0.942], [10.842, 2.831, 4.695], [3.958, 0.355, 9.118], [10.341, 7.678, 8.642], [2.97, 4.414, 5.092], [5.468, 5.919, 8.548], [13.656, 10.236, 12.781], [3.006, 6.151, 2.224], [11.732, 6.024, 5.775], [0.669, 10.463, 9.509], [4.115, 2.941, 5.94], [0.252, 7.429, 0.352], [13.335, 1.544, 7.118], [2.375, 7.141, 8.589], [8.195, 10.458, 9.525], [6.038, 5.57, 6.484], [2.942, 1.258, 5.545], [5.015, 8.529, 4.556], [9.751, 1.45, 8.232], [12.973, 5.45, 9.045], [2.777, 1.982, 8.754], [5.967, 10.511, 12.545], [6.548, 2.513, 8.321], [11.157, 13.54, 4.879], [7.181, 11.945, 8.603], [6.202, 6.581, 1.481], [7.329, 2.992, 10.032], [0.105, 13.718, 10.073], [9.663, 2.241, 12.115], [0.006, 1.518, 3.947], [5.049, 1.767, 2.786], [11.252, 8.915, 9.955], [13.357, 8.515, 7.08], [8.622, 4.744, 9.663], [4.375, 6.281, 0.638], [2.98, 12.663, 8.278], [12.854, 2.57, 11.512], [7.638, 11.619, 6.562], [8.025, 0.652, 3.921], [11.69, 5.76, 10.692], [7.669, 13.321, 11.668], [1.235, 4.192, 6.202], [8.006, 1.153, 7.322], [0.631, 9.462, 0.506], [10.306, 13.805, 9.442], [11.359, 10.573, 1.719], [11.098, 6.919, 2.18], [7.324, 1.54, 0.487], [3.96, 10.116, 1.73], [8.534, 9.024, 2.228], [0.047, 8.158, 3.741], [6.78, 8.946, 9.777], [4.392, 2.464, 13.166], [13.711, 4.876, 2.459], [7.487, 5.01, 1.203], [1.295, 0.754, 13.265], [1.496, 7.137, 10.425], [6.659, 8.717, 11.806], [9.474, 10.245, 12.779], [1.908, 12.818, 2.396], [10.828, 9.271, 4.879], [11.26, 13.383, 12.606], [2.056, 2.78, 10.523], [7.435, 9.609, 6.416], [5.072, 12.238, 3.907], [1.679, 12.423, 4.423], [2.689, 11.828, 11.732], [7.953, 6.098, 6.65], [9.048, 4.616, 7.73], [2.217, 10.464, 4.827], [7.866, 4.003, 2.999], [5.434, 9.173, 6.494], [1.601, 4.471, 13.3], [3.554, 5.405, 8.649], [2.167, 2.642, 1.97], [10.329, 0.926, 1.625], [4.659, 13.16, 0.286], [2.613, 8.369, 11.672], [12.056, 7.526, 11.483], [8.064, 12.182, 1.018]], "Si": [[2.356, 2.528, 13.809], [7.15, 2.036, 2.546], [1.421, 10.131, 11.474], [10.568, 8.902, 2.803], [4.133, 10.306, 3.852], [5.245, 1.244, 0.731], [0.958, 2.111, 5.751], [0.655, 1.373, 11.337], [11.548, 1.56, 12.856], [12.115, 6.883, 7.689], [12.296, 1.348, 5.268], [12.477, 7.966, 5.228], [13.223, 6.927, 2.184], [1.661, 4.647, 1.495], [7.823, 11.591, 12.916], [9.628, 0.217, 11.454], [9.376, 10.522, 0.951], [1.688, 12.29, 9.91], [3.972, 12.241, 2.065], [10.096, 1.08, 3.742]]}}, "structure_relaxed_by_dft": {"cubic_cell_side_angstrom": 14.15, "positions_angstrom": {"S": [[12.061, 1.987, 0.793], [10.97, 3.145, 4.254], [4.282, 0.485, 10.878], [10.585, 7.681, 8.592], [3.092, 3.838, 5.176], [5.323, 5.574, 8.895], [13.597, 9.941, 12.488], [2.91, 6.128, 2.493], [12.014, 6.26, 5.694], [1.304, 10.708, 9.586], [3.79, 2.729, 6.729], [0.461, 7.65, 0.408], [12.918, 2.396, 7.182], [2.455, 7.388, 8.825], [8.424, 10.491, 9.478], [5.887, 5.437, 6.832], [2.173, 1.449, 7.103], [5.024, 8.727, 4.38], [10.174, 1.145, 8.545], [13.455, 5.648, 8.92], [3.824, 2.243, 10.049], [5.951, 10.666, 12.56], [6.957, 1.865, 7.909], [11.331, 14.116, 4.858], [7.476, 11.996, 8.546], [6.132, 6.688, 1.655], [7.432, 2.525, 9.664], [0.432, 13.885, 10.224], [9.867, 1.981, 12.071], [0.097, 1.765, 4.291], [5.081, 1.799, 2.809], [11.51, 8.607, 10.136], [13.59, 8.741, 7.106], [8.797, 4.291, 9.378], [4.245, 6.522, 0.924], [3.855, 13.106, 9.513], [13.057, 2.411, 11.592], [7.829, 11.608, 6.49], [8.153, 0.817, 3.881], [11.885, 5.405, 10.298], [7.847, 13.354, 11.735], [1.339, 4.63, 5.993], [8.828, 0.863, 7.147], [0.217, 9.699, 0.227], [10.631, 13.578, 9.634], [11.343, 11.012, 1.707], [11.39, 7.347, 2.025], [7.334, 1.629, 0.448], [3.716, 10.477, 1.685], [8.7, 9.216, 2.31], [0.143, 8.371, 3.752], [6.871, 9.101, 9.747], [4.397, 2.714, 13.502], [13.795, 5.081, 2.445], [7.359, 5.11, 1.197], [1.395, 0.854, 13.444], [1.511, 7.33, 10.632], [6.679, 8.904, 11.755], [9.45, 10.3, 13.008], [2.129, 13.394, 2.637], [11.14, 9.567, 4.856], [11.465, 13.396, 12.84], [1.916, 2.981, 10.646], [7.521, 9.62, 6.32], [5.341, 12.375, 3.737], [2.203, 12.965, 4.658], [2.341, 11.885, 12.482], [7.753, 6.131, 6.844], [8.996, 4.508, 7.425], [2.377, 10.921, 4.922], [7.859, 4.097, 2.948], [5.511, 9.183, 6.342], [1.564, 4.621, 13.596], [3.329, 5.5, 8.707], [2.045, 2.689, 1.997], [10.37, 0.951, 1.491], [4.664, 13.493, 0.232], [2.646, 8.448, 11.975], [11.968, 6.953, 11.517], [7.963, 12.308, 0.932]], "Si": [[2.333, 2.682, 14.047], [7.171, 2.121, 2.507], [1.421, 10.156, 11.647], [10.771, 9.255, 2.789], [4.176, 10.578, 3.781], [5.251, 1.346, 0.731], [0.634, 2.612, 6.162], [0.775, 1.391, 11.494], [11.736, 1.377, 12.921], [12.418, 7.04, 7.649], [12.344, 1.806, 5.211], [12.754, 8.216, 5.218], [13.504, 7.183, 2.173], [1.566, 4.714, 1.591], [7.822, 11.666, 13.042], [9.863, 14.057, 11.579], [9.373, 10.733, 0.958], [2.044, 12.508, 10.465], [4.041, 12.571, 2.045], [10.217, 1.281, 3.589]]}}, "run_times": ["melt and quench on a learned NEP in LAMMPS, and an anneal on PET-MAD-S 1.6, 6 runs (100 atoms): 1,210 to 1,469 s each on 4 vCPUs (AMD EPYC).", "r²SCAN+rVV10 relaxation in VASP, 6 runs (100 atoms): 662 to 1,901 s each on 16 vCPUs (AMD EPYC, Intel Xeon).", "r²SCAN response to a field in VASP, 4 runs (100 atoms): 1,457 to 1,960 s each on 16 vCPUs (AMD EPYC).", "r²SCAN+rVV10 force constants in VASP, 4 runs (100 atoms): 503 to 711 s each on 16 vCPUs (AMD EPYC, Intel Xeon).", "r²SCAN+rVV10 elastic constants in VASP, 6 runs (100 atoms): 853 to 2,025 s each on 16 vCPUs (AMD EPYC).", "HSE06 levels in VASP, 4 runs (100 atoms): 123 to 175 s each on 16 vCPUs (AMD EPYC, Intel Xeon).", "r²SCAN optical spectrum in VASP, 4 runs (100 atoms): 624 to 995 s each on 16 vCPUs (AMD EPYC)."]}